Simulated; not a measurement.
{"formula": "NaLi3TiS4", "space_group": "P-43m", "property": "band gap", "method": {"name": "HSE06, without phonons or spin–orbit coupling, but for the values that name the coupling", "program": "dft", "known_error": "In our tests on 150 semiconductors to which it gave 1 to 4 eV, HSE06 missed the measured gap by 0.3 eV on average, and was up to about 1 eV too narrow in ionic ones."}, "values": {"band_gap_eV": 3.74, "gap_type": "indirect", "valence_top_at": "M", "conduction_bottom_at": "X", "least_direct_gap_eV": 4.0, "least_direct_gap_at": "M", "band_gap_with_spin_orbit_eV": 3.74}, "structure": {"cell": {"a": 5.906}, "sites": [["Na", "1a", 0, 0, 0], ["Li", "3c", 0, 0.5, 0.5], ["Ti", "1b", 0.5, 0.5, 0.5], ["S", "4e", 0.2801, 0.2801, 0.2801]], "relaxed_in": "r²SCAN", "starting_structure": "a calculated one, made by putting other elements into a structure from the Materials Project or the Crystallography Open Database and relaxing it with the learned potential PET-OMat"}, "ground_state": {"method": "r²SCAN", "program": "dft", "energy_above_hull_meV_per_atom": 23, "band_gap_eV": 2.97, "magnetic_order": "none"}, "notes_on_the_results": {"notes": ["Spin–orbit coupling doesn't change the gap in r²SCAN on this structure, and so is taken not to change HSE06's."]}, "run_times": {"this_property": ["HSE06 single point with band energies (9 atoms, 54 k-points, bands at 2 k-points): 9 s on 16 vCPUs (AMD EPYC).", "r²SCAN+SOC single point with band energies (9 atoms, 54 k-points, with a search for the band edges over many further k-points): 11 s on 16 vCPUs (AMD EPYC).", "Together these used 5.3 vCPU-minutes.", "Of these, the runs added for a study of the band edges with spin–orbit coupling (methods run: r²SCAN+SOC) used 2.9 vCPU-minutes.", "A calculation may also rest on runs that weren't added for it."]}}